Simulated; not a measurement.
{"property": "core-level binding energies and their shifts (XPS)", "surface": "bare Ru(0001)", "species": "SO2 (sulfur dioxide), adsorbed whole. Its S is bonded to 1 Ru of the surface; 2 of its O are each bonded to 1 Ru of the surface.", "structure_from": "r²SCAN+rVV10 in our DFT code relaxed it, after a search with a learned potential. It's the lowest structure found in which the adsorbate stays whole, and its reactions, which may lead lower, weren't searched for. In that functional it lies at -2.51 eV from the clean slab and the free adsorbate.", "series": ["Core levels after adsorption of SO2 on the close-packed faces of bare metals, changing the metal", "Core levels after adsorption of SO2 on the metals, nitrides and oxides that meet in selective deposition, changing the surface", "Core levels after adsorption of SO2 on Ru(0001), changing how the surface is ended"], "slab": "The slab was cut from the bulk crystal, with 4 atomic layers. The lowest 2 are held at the bulk's places. Here its cell has 64 Ru, 2 O and S in all, on 1.01 nm², which makes 0.99 of the added species per nm².", "definition": "A binding energy is the energy that takes one electron out of that atom's core shell, with the other electrons relaxed and the nuclei held, as in the main line of an X-ray photoelectron spectrum (XPS). It counts from the Fermi level. For a shift from a gas, the clean face's work function is added. A shift is this line less the other, so that a positive one is a higher binding energy. Its initial-state part is the change in the depth of the shell's Kohn–Sham level without a hole, and its final-state part is the rest, which is negative where the hole is better screened. Satellites, multiplets and vibrations are left out.", "method": "Plane-wave PAW DFT in VASP 6.6.1, in r²SCAN, RPBE and PBEsol, all on that one structure, with a cutoff of 450 eV, real-space projectors, Gaussian smearing of 0.15 eV, a shifted 3×3 mesh, and the Coulomb kernel cut off across the vacuum. The PAW files are Ru, O and S_GW. Each energy is the difference of two self-consistent total energies, with and without the hole (ΔSCF). The hole is spherical and has no spin, and the rest of the core is frozen. The runs have no spin. The electron goes to the Fermi level. Our own classical correction, for a charge and its mirror image with the calculated dipole, takes out the repulsion of the hole's periodic images. Charges are Bader's, from critic2, and count the hole's own. They're only a rough guide to a shift, since a hole makes its atom's basin swell, and the border between two atoms of one element moves easily. So a species' gain of Bader electrons overstates what the hole draws from the slab, most of all where its atom is bonded to the surface. A bond here is a distance within about 0.4 Å of the sum of two covalent radii.", "scale": "The calculation gives only differences, so each functional is made to match one measured line of each element, which no shift depends on: S 2p3/2 at 170.2 eV in H2S gas (as given by Jolly, 1980); O 1s at 539.9 eV in H2O gas (as given by Ozaki et al., 2016); Ru 3d5/2 at 280 eV from the Fermi level in ruthenium (as given by the X-Ray Data Booklet).", "known_errors": "Our lab check was on faces of metals, clean and with atoms or small molecules. r²SCAN missed 19 measured shifts of the substrate's own top atoms by 0.07 eV on average, or 20% of their mean size (RPBE by 0.06 eV and PBEsol by 0.06 eV), and by 0.1 at most, and had the right sign in 15 of the 15 of 0.2 eV or more. It missed 34 binding energies by 0.20 eV on average, or 0.05% (RPBE by 0.26 eV and PBEsol by 0.27 eV), and by 0.7 at most. In a change of those from one species or surface to another it missed by 0.29 eV, or 23% of the changes' mean size. That met our own marks. On the molecules by which we chose the PAW files, r²SCAN's shifts differed on average from those of all-electron PySCF, whose whole core relaxes, by 0.29 eV for S (6%; 6 molecules; 0.05 eV in the final-state part alone), 0.03 eV for O (2%; 8 molecules; 0.05 eV in the final-state part alone) and 0.34 eV for Ru (5%; 3 molecules; 0.07 eV in the final-state part alone). In tests on Al, Cu or Ru, a line moved by 0.02 eV on average and 0.07 at most with the holes twice as far apart, at the same coverage (6 holes, in PBEsol); by 0.01 eV on average and 0.02 at most with a finer k-mesh (6 holes, in PBEsol); by 0.04 eV on average and 0.14 at most with a cutoff of 600 eV and exact projectors (6 holes, in r²SCAN). At the top of a tall species the holes' distance moved one by 0.11 eV. No thicker slab of a metal was tested. No shift of a surface species from a free molecule was checked against measurements, and such a one also has the error of the face's vacuum level. The lines are for this coverage, and include the field of the species in the other cells. In three PBEsol tests outside metals, a quarter of the coverage moved a line by 0.14 to 0.37 eV, or 14 to 27% of the species' change to the vacuum level. A line also depends on its structure: bonds 0.02 Å shorter moved one molecule's Hf 4f by 0.22 eV.", "substrate": {"about": "Its own lines are of a hole in a supercell of 96 atoms of the bulk crystal, at the slab's calculated lattice. The scales' crystals have lattices of their own, so even a pure metal's line can differ a little from the one that sets its scale.", "binding_energy_eV": {"Ru 3d5/2": {"r²SCAN": 279.99, "RPBE": 280.0, "PBEsol": 279.99}}, "clean_face's_work_function_eV": {"r²SCAN": 5.05, "RPBE": 4.87, "PBEsol": 5.17}, "work_function_with_the_species_in_r²SCAN_eV": 5.26}, "lines": [{"line": "S 2p3/2", "atom": "S1", "which_is": "S in SO2, bonded to 2 O, and to Ru of the surface", "atoms_like_it_with_itself": 1, "bond_lengths_ang": {"O": [1.57, 1.57], "surface Ru": [2.35]}, "height_over_the_clean_face's_outermost_heavy_atom_ang": 2.2, "binding_energy_eV": {"r²SCAN": 164.27, "RPBE": 164.25, "PBEsol": 164.26}, "shifts": [{"from": "free SO2's S bonded to 2 O", "eV": {"r²SCAN": -5.43, "RPBE": -5.32, "PBEsol": -5.09}, "initial-state_part_in_r²SCAN_eV": -1.07, "final-state_part_in_r²SCAN_eV": -4.36}], "in_r²SCAN": {"bader_charge_without_and_with_the_hole_e": [1.52, 1.04], "species'_gain_of_bader_electrons_with_the_hole": 0.83, "correction_for_the_hole's_images_already_included_eV": 0.0}}, {"line": "O 1s", "atom": "O2", "which_is": "O in SO2, bonded to S, and to Ru of the surface", "atoms_like_it_with_itself": 2, "bond_lengths_ang": {"S": [1.57], "surface Ru": [2.08]}, "height_over_the_clean_face's_outermost_heavy_atom_ang": 2.0, "binding_energy_eV": {"r²SCAN": 530.22, "RPBE": 530.27, "PBEsol": 530.42}, "shifts": [{"from": "free SO2's O bonded to S", "eV": {"r²SCAN": -4.6, "RPBE": -4.6, "PBEsol": -4.34}, "initial-state_part_in_r²SCAN_eV": -0.61, "final-state_part_in_r²SCAN_eV": -3.99}], "in_r²SCAN": {"bader_charge_without_and_with_the_hole_e": [-1.15, -0.75], "species'_gain_of_bader_electrons_with_the_hole": 0.71, "correction_for_the_hole's_images_already_included_eV": -0.01}}, {"line": "Ru 3d5/2", "atom": "Ru3", "which_is": "surface Ru bonded to 9 Ru, and to O of the species", "atoms_like_it_with_itself": 2, "bond_lengths_ang": {"Ru": "2.57 to 2.77", "species O": [2.08]}, "height_over_the_clean_face's_outermost_heavy_atom_ang": 0.0, "binding_energy_eV": {"r²SCAN": 279.86, "RPBE": 279.87, "PBEsol": 279.88}, "shifts": [{"from": "the substrate's own line", "eV": {"r²SCAN": -0.14, "RPBE": -0.13, "PBEsol": -0.11}, "initial-state_part_in_r²SCAN_eV": -0.07, "final-state_part_in_r²SCAN_eV": -0.07}], "in_r²SCAN": {"bader_charge_without_and_with_the_hole_e": [0.21, -0.1], "correction_for_the_hole's_images_already_included_eV": 0.0}}, {"line": "Ru 3d5/2", "atom": "Ru4", "which_is": "surface Ru bonded to 9 Ru, and to S of the species", "atoms_like_it_with_itself": 1, "bond_lengths_ang": {"Ru": "2.63 to 2.73", "species S": [2.35]}, "height_over_the_clean_face's_outermost_heavy_atom_ang": 0.1, "binding_energy_eV": {"r²SCAN": 279.58, "RPBE": 279.6, "PBEsol": 279.6}, "shifts": [{"from": "the substrate's own line", "eV": {"r²SCAN": -0.41, "RPBE": -0.39, "PBEsol": -0.39}, "initial-state_part_in_r²SCAN_eV": -0.43, "final-state_part_in_r²SCAN_eV": 0.02}], "in_r²SCAN": {"bader_charge_without_and_with_the_hole_e": [-0.01, -0.3], "correction_for_the_hole's_images_already_included_eV": 0.0}}], "agreement_of_the_functionals": {"shifts_whose_sign_they_agree_on": 4, "shifts_whose_sign_they_disagree_on": 0, "their_mean_span": "0.16 eV, or 6% of the shifts' mean size"}, "clean_face's_top_atoms'_binding_energies_in_r²SCAN_eV": ["Ru bonded to 9 Ru, 0.0 Å deep: 279.65", "Ru bonded to 12 Ru, 2.0 Å deep: 280.16"], "structure": {"about": "In Å, with z along the outward normal. The atoms with lines are numbered, and the rest of the species and the slab's nearest atoms follow.", "cell_ang": [[10.788, 0.0, 0.0], [-5.394, 9.343, 0.0], [0.0, 0.0, 19.0]], "atoms": ["S1 0.00 0.00 0.00", "O2 -1.44 -0.61 -0.13", "Ru3 -1.85 -0.53 -2.17", "Ru4 0.85 -0.49 -2.13", "O -0.20 1.55 -0.14", "Ru -0.47 1.87 -2.17", "Ru -1.84 -2.05 -4.25", "Ru -3.19 0.28 -4.23", "Ru -0.50 0.29 -4.25", "Ru 0.86 -2.05 -4.26", "Ru 2.21 0.28 -4.26", "Ru -3.21 -2.84 -2.20", "Ru -0.50 -2.86 -2.20", "Ru 2.21 -2.83 -2.19", "Ru 3.55 -0.50 -2.19", "Ru -4.57 -0.49 -2.19", "Ru 2.23 1.87 -2.20", "Ru -3.22 1.86 -2.20", "Ru -4.53 -5.14 -2.20"]}, "run_times": ["the ground state of a slab in VASP, in PBEsol and then RPBE and then r²SCAN (67 atoms): 1,815 s on 16 vCPUs (AMD EPYC).", "a core hole of a slab in VASP, in PBEsol and then RPBE and then r²SCAN, 4 runs (67 atoms): 1,383 to 1,785 s each on 16 vCPUs (AMD EPYC, Intel Xeon)."]}